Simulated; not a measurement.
{"formula": "Hf2TiAg", "space_group": "P4/mmm", "property": "Bader charges", "method": {"name": "r²SCAN, with Bader's analysis of the density", "program": "our DFT code", "known_error": "In our tests on over 100 crystals, our DFT code's and VASP's mean charges of an element differed by 0.01 e in the median, and by about 0.3 e at most, in perchlorates, where our DFT code's match a calculation with all the electrons."}, "notes": ["A Bader charge is not an oxidation state: in a salt it's usually smaller, and in an alloy it also counts how the atoms share the space.", "Our own script averages the atoms' charges, and gives any maximum of the density on a bond between two like atoms of a non-metal or metalloid to those atoms.", "Electrons between the atoms, as in an electride, count as an atom's unless the density has a maximum there.", "The values leave out spin–orbit coupling."], "structure": {"cell": {"a": 3.093, "c": 8.167}, "sites": [["Hf", "2g", 0, 0, 0.2464], ["Ti", "1c", 0.5, 0.5, 0], ["Ag", "1d", 0.5, 0.5, 0.5]], "relaxed_in": "r²SCAN", "starting_structure": "a calculated one from the Alexandria database"}, "values": {"mean_charges_e": {"Hf": 0.21, "Ti": 0.64, "Ag": -1.06}, "mean_basin_volumes_Å3": {"Hf": 20.8, "Ti": 14.1, "Ag": 22.4}}, "ground_state": {"method": "r²SCAN", "program": "our DFT code", "energy_above_hull_meV_per_atom": 62, "magnetic_order": "none"}, "run_times": {"this_property": ["Our DFT code, r²SCAN single point with Bader charges (4 atoms, 2,700 k-points): 26 s on 4 vCPUs (AMD EPYC)."]}}